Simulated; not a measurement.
{"formula": "ScInO3", "space_group": "Pnma", "property": "electric field gradients and quadrupole couplings", "method": {"name": "r²SCAN", "program": "dft", "known_error": "In our tests on 74 crystals, 83 quadrupole couplings of various elements lay typically 10% from the measured ones, and within 25% four times in five, though small ones can be far off."}, "notes": ["The gradients are for atoms at rest. Vzz is the tensor's principal value of largest size. A coupling is the size of eQVzz/h, for the isotope's tabulated quadrupole moment Q (Stone, IAEA, INDC(NDS)-0833, 2021). A site's number counts its element's sites in the structure's order.", "Spin–orbit coupling is left out, which can move the gradients at and beside In. In our tests it moved some heavy elements' by next to nothing, and Bi's in Bi₂Se₃ by over half.", "The remaining notes are on the crystal's structure and ground state.", "The gap in r²SCAN is typically 20 to 30% too narrow, by our tests."], "caution": "The crystal's structure or ground state is in some doubt; see the notes after the results.", "structure": {"cell": {"a": 5.539, "b": 8.197, "c": 5.263}, "sites": [["Sc", "4c", 0.0527, 0.25, 0.4791], ["In", "4a", 0, 0, 0], ["O", "4c", 0.4036, 0.25, 0.6642], ["O", "8d", 0.1839, 0.5872, 0.6797]], "relaxed_in": "r²SCAN", "starting_structure": "a guess, made by putting other elements into a known structure and scaling its cell"}, "values": {"sites": {"Sc": {"Vzz_1e21_V_per_m2": -6.11, "asymmetry": 0.59, "isotope": "45Sc", "quadrupole_coupling_size_MHz": 32.5, "highest_NQR_line_MHz": 6.7}, "In": {"Vzz_1e21_V_per_m2": 12.8, "asymmetry": 0.36, "Vzz_axis": "at 85° to its shortest bond (to O)", "isotope": "115In", "quadrupole_coupling_size_MHz": 239, "highest_NQR_line_MHz": 39.4}, "O1": {"Vzz_1e21_V_per_m2": 4.18, "asymmetry": 0.5, "isotope": "17O", "quadrupole_coupling_size_MHz": 2.59, "highest_NQR_line_MHz": 0.743}, "O2": {"Vzz_1e21_V_per_m2": 4.15, "asymmetry": 0.36, "isotope": "17O", "quadrupole_coupling_size_MHz": 2.57, "highest_NQR_line_MHz": 0.752}}}, "ground_state": {"method": "r²SCAN", "program": "dft", "energy_above_hull_meV_per_atom": 141, "magnetic_order": "none"}, "notes_on_the_results": {"notes": ["By Löwdin's projections, In's p orbital along the axis of Vzz holds 0.40 electrons, and the two across it 0.43 each on average. These counts move charge from anions to cations, so they compare only between sites with like neighbours, and to about 0.03 electron. In our tests an imbalance of under 0.2 electron followed the gradient poorly.", "The remaining notes are on the crystal's structure and ground state.", "Another structure of this formula, one from OQMD in space group R-3, lies 103 meV per atom below the crystal."]}, "run_times": {"this_property": ["r²SCAN single point with electric field gradients (20 atoms, 150 k-points): 16 s on 4 vCPUs (AMD EPYC).", "r²SCAN single point (20 atoms, 150 k-points): 22 s on 4 vCPUs (AMD EPYC).", "Together these used 2.5 vCPU-minutes."]}}